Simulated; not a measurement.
{"formula": "CrUSe3", "space_group": "Pnma", "property": "phonon spectrum", "method": {"name": "harmonic phonons by finite displacements in r²SCAN", "program": "The DFT code for the forces and phonopy 4.13 for the interpolation, with our own scripts for the force constants and sums", "known_error": "In our tests on crystals that r²SCAN makes magnetic metals, the highest optical frequency at Γ, without any longitudinal shift, was typically 4% from the measured one and at worst 19% (12 crystals), but it gave a stable ferromagnet (hcp Co) a large imaginary mode in two programs."}, "notes": ["The force constants are from frozen waves at 8 distinct wavevectors, on a superlattice that is at least 12 Å across.", "The electrons are smeared by 0.15 eV, which weakens any anomaly that comes from the Fermi surface.", "The sums over the modes are given whether or not the crystal survives to each temperature, and leave out anharmonicity, thermal expansion, the electrons' part and the spins' part.", "The k-points can move a metal's low modes far: in our tests a denser mesh raised one by half in one metal, and made a large imaginary one real in another.", "An instability that the Fermi surface causes between the calculated wavevectors could be missed, as could a weak one to a uniform strain.", "The Debye temperature is that of a Debye spectrum with the same mean frequency, and can lie far from the usual one, which rests on the sound waves.", "The dispersion's lines are in the reciprocal axes of the conventional cell, and run from Γ up to the wave that doubles the primitive cell. A point with * is interpolated, which is least sure for the lowest branches, and can make a real mode imaginary.", "Wavevectors q are in the reciprocal axes of the conventional cell.", "The vibrations are calculated without spin–orbit coupling, which can shift them with such heavy atoms.", "The remaining notes are on the crystal's structure and ground state.", "A partly filled 5f shell has several states in r²SCAN, and a calculation can end in one that is up to 0.1 eV per atom above the lowest, with another gap and another ranking of the magnetic orders.", "The ground state's moments on uranium are the spins alone, without the orbital moments that spin–orbit coupling brings. The real moments on uranium, and their order, may be quite different, or they may vanish.", "r²SCAN puts the filled 5f levels of uranium too high and the empty ones too low, which can close a gap, and then makes its magnetic order unreliable.", "Without a U, r²SCAN can turn an insulating sulfide or selenide with moments into a metal, as r²SCAN did GaV₄S₈ in our tests, though most such metals had no gap in HSE06 either.", "r²SCAN can give a metal moments that are too large, or that the real one lacks, and can choose the wrong order."], "structure": {"cell": {"a": 7.429, "b": 9.467, "c": 6.463}, "sites": [["Cr", "4a", 0, 0, 0], ["U", "4c", 0.114, 0.25, 0.4439], ["Se", "4c", 0.4624, 0.25, 0.637], ["Se", "8d", 0.1799, 0.5563, 0.6661]], "relaxed_in": "r²SCAN", "starting_structure": "a calculated one from the Materials Project"}, "values": {"has_imaginary_modes": false, "highest_frequency_cm-1": 245, "optical_frequencies_at_gamma_cm-1": [40, 52, 55, 61, 62, 64, 68, 74, 80, 80, 85, 90, 96, 97, 97, 98, 103, 112, 114, 116, 124, 124, 128, 131, 134, 135, 137, 140, 141, 141, 142, 144, 145, 146, 147, 151, 154, 162, 165, 167, 168, 171, 178, 179, 180, 182, 183, 183, 185, 210, 215, 219, 222, 234, 237, 240, 243], "frequencies_at_zone_boundary_cm-1": {"q = (0, 1/2, 0)": [28, 28, 40, 40, 53, 53, 53, 53, 66, 66, 69, 69, 87, 87, 89, 89, 100, 100, 110, 110, 119, 119, 122, 122, 127, 127, 128, 128, 135, 135, 136, 136, 144, 144, 146, 146, 147, 147, 159, 159, 159, 159, 164, 164, 168, 168, 174, 174, 182, 182, 185, 185, 213, 213, 221, 221, 239, 239, 242, 242], "q = (1/2, 1/2, 0)": [38, 38, 38, 38, 56, 56, 56, 56, 67, 67, 67, 67, 92, 92, 92, 92, 104, 104, 104, 104, 116, 116, 116, 116, 122, 122, 122, 122, 133, 133, 133, 133, 151, 151, 151, 151, 155, 155, 155, 155, 162, 162, 162, 162, 174, 174, 174, 174, 182, 182, 182, 182, 214, 214, 214, 214, 241, 241, 241, 241], "q = (0, 1/2, 1/2)": [41, 41, 49, 49, 49, 49, 52, 52, 56, 56, 72, 72, 95, 95, 97, 97, 98, 98, 113, 113, 115, 115, 120, 120, 123, 123, 124, 124, 133, 133, 137, 137, 137, 137, 142, 142, 151, 151, 159, 159, 163, 163, 166, 166, 169, 169, 170, 170, 183, 183, 184, 184, 215, 215, 216, 216, 239, 239, 240, 240], "q = (0, 0, 1/2)": [41, 41, 42, 42, 47, 47, 50, 50, 64, 64, 78, 78, 90, 90, 91, 91, 104, 104, 107, 107, 109, 109, 118, 118, 122, 122, 126, 126, 133, 133, 134, 134, 142, 142, 143, 143, 150, 150, 161, 161, 165, 165, 168, 168, 170, 170, 177, 177, 182, 182, 185, 185, 214, 214, 214, 214, 236, 236, 242, 242], "q = (1/2, 0, 0)": [44, 44, 47, 47, 47, 47, 62, 62, 68, 68, 74, 74, 75, 75, 91, 91, 96, 96, 100, 100, 106, 106, 115, 115, 124, 124, 128, 128, 138, 138, 140, 140, 140, 140, 151, 151, 154, 154, 155, 155, 164, 164, 172, 172, 174, 174, 177, 177, 182, 182, 185, 185, 213, 213, 215, 215, 235, 235, 243, 243], "q = (1/2, 1/2, 1/2)": [45, 45, 45, 45, 48, 48, 48, 48, 67, 67, 67, 67, 91, 91, 91, 91, 111, 111, 111, 111, 117, 117, 117, 117, 128, 128, 128, 128, 136, 136, 136, 136, 143, 143, 143, 143, 150, 150, 150, 150, 161, 161, 161, 161, 173, 173, 173, 173, 184, 184, 184, 184, 219, 219, 219, 219, 242, 242, 242, 242], "q = (1/2, 0, 1/2)": [46, 46, 47, 47, 47, 47, 51, 51, 66, 66, 77, 77, 85, 85, 89, 89, 97, 97, 112, 112, 113, 113, 115, 115, 126, 126, 132, 132, 137, 137, 140, 140, 141, 141, 145, 145, 148, 148, 148, 148, 160, 160, 171, 171, 176, 176, 180, 180, 181, 181, 183, 183, 217, 217, 219, 219, 236, 236, 245, 245]}, "dispersion_cm-1": {"(ζ, 0, 0)": {"ζ = 0": [0, 0, 0, 40, 52, 55, 61, 62, 64, 68, 74, 80, 81, 85, 90, 96, 97, 97, 98, 103, 112, 114, 116, 124, 124, 128, 131, 134, 135, 137, 140, 141, 141, 142, 144, 145, 146, 147, 151, 154, 162, 165, 167, 168, 171, 178, 179, 180, 182, 183, 183, 185, 210, 215, 219, 222, 234, 237, 240, 243], "ζ = 1/4*": [25, 27, 43, 44, 51, 55, 55, 62, 65, 65, 70, 79, 82, 83, 87, 89, 93, 98, 101, 105, 108, 116, 118, 121, 122, 127, 127, 127, 137, 138, 140, 140, 141, 141, 144, 147, 149, 151, 158, 158, 159, 168, 169, 170, 170, 176, 177, 178, 183, 183, 184, 185, 211, 214, 217, 219, 234, 236, 242, 243], "ζ = 1/2": [44, 44, 47, 47, 47, 47, 62, 62, 68, 68, 74, 74, 75, 75, 91, 91, 96, 96, 100, 100, 106, 106, 115, 115, 124, 124, 128, 128, 138, 138, 140, 140, 140, 140, 151, 151, 154, 154, 155, 155, 164, 164, 172, 172, 174, 174, 177, 177, 182, 182, 185, 185, 213, 213, 215, 215, 235, 235, 243, 243]}, "(0, ζ, 0)": {"ζ = 0": [0, 0, 0, 40, 52, 55, 61, 62, 64, 68, 74, 80, 81, 85, 90, 96, 97, 97, 98, 103, 112, 114, 116, 124, 124, 128, 131, 134, 135, 137, 140, 141, 141, 142, 144, 145, 146, 147, 151, 154, 162, 165, 167, 168, 171, 178, 179, 180, 182, 183, 183, 185, 210, 215, 219, 222, 234, 237, 240, 243], "ζ = 1/4*": [15, 21, 32, 38, 52, 54, 55, 59, 62, 69, 70, 74, 82, 87, 89, 94, 97, 102, 106, 106, 112, 115, 116, 123, 125, 128, 131, 134, 135, 135, 137, 138, 142, 144, 144, 146, 147, 147, 153, 155, 163, 164, 165, 167, 169, 172, 175, 177, 182, 182, 183, 187, 211, 215, 220, 222, 236, 239, 240, 243], "ζ = 1/2": [28, 28, 40, 40, 53, 53, 53, 53, 66, 66, 69, 69, 87, 87, 89, 89, 100, 100, 110, 110, 119, 119, 122, 122, 127, 127, 128, 128, 135, 135, 136, 136, 144, 144, 146, 146, 147, 147, 159, 159, 159, 159, 164, 164, 168, 168, 174, 174, 182, 182, 185, 185, 213, 213, 221, 221, 239, 239, 242, 242]}, "(0, 0, ζ)": {"ζ = 0": [0, 0, 0, 40, 52, 55, 61, 62, 64, 68, 74, 80, 81, 85, 90, 96, 97, 97, 98, 103, 112, 114, 116, 124, 124, 128, 131, 134, 135, 137, 140, 141, 141, 142, 144, 145, 146, 147, 151, 154, 162, 165, 167, 168, 171, 178, 179, 180, 182, 183, 183, 185, 210, 215, 219, 222, 234, 237, 240, 243], "ζ = 1/4*": [22, 27, 40, 44, 45, 51, 53, 57, 65, 67, 73, 78, 85, 86, 88, 98, 99, 101, 103, 103, 113, 113, 113, 123, 124, 127, 128, 131, 131, 131, 136, 137, 140, 142, 142, 146, 151, 154, 157, 159, 162, 162, 167, 168, 169, 176, 177, 180, 182, 182, 183, 186, 211, 214, 218, 219, 234, 237, 241, 243], "ζ = 1/2": [41, 41, 42, 42, 47, 47, 50, 50, 64, 64, 78, 78, 90, 90, 91, 91, 104, 104, 107, 107, 109, 109, 118, 118, 122, 122, 126, 126, 133, 133, 134, 134, 142, 142, 143, 143, 150, 150, 161, 161, 165, 165, 168, 168, 170, 170, 177, 177, 182, 182, 185, 185, 214, 214, 214, 214, 236, 236, 242, 242]}}, "density_of_states": {"bin_width_cm-1": 20, "percent_of_modes": [0, 3, 10, 7, 8, 11, 14, 14, 13, 7, 6, 3, 4]}, "mean_frequency_cm-1": 134, "mean_frequency_by_element_cm-1": {"Cr": 179, "U": 78, "Se": 137}, "debye_temperature_of_the_mean_frequency_K": 257, "widest_gap_cm-1": 23, "branch_groups": [{"branches": 52, "range_cm-1": [0, 187], "kinetic_energy_percent": {"Se": 65, "U": 23, "Cr": 12}}, {"branches": 4, "range_cm-1": [210, 222], "kinetic_energy_percent": {"Cr": 75, "Se": 24}}, {"branches": 4, "range_cm-1": [234, 245], "kinetic_energy_percent": {"Cr": 71, "Se": 28}}], "zero_point_energy_meV_per_atom": 24.9, "vibrational_free_energy_meV_per_atom": {"50 K": 24, "100 K": 19, "200 K": -5, "298 K": -41, "600 K": -193, "1000 K": -454}, "vibrational_entropy_J_per_K_mol_atoms": {"50 K": 5.5, "100 K": 15.3, "200 K": 29.7, "298 K": 39.1, "600 K": 56.2, "1000 K": 68.8}, "isochoric_heat_capacity_J_per_K_mol_atoms": {"50 K": 9.7, "100 K": 18.2, "200 K": 22.9, "298 K": 24.0, "600 K": 24.7, "1000 K": 24.9}, "isochoric_specific_heat_at_298_K_J_per_g_K": 0.227, "mean_on_site_force_constant_N_per_m": {"Cr": 108, "U": 107, "Se": 96}, "rms_displacement_along_one_axis_at_298_K_Å": {"Cr": 0.094, "U": 0.098, "Se": 0.095}, "rms_displacement_along_one_axis_at_0_K_Å": {"Cr": 0.046, "U": 0.034, "Se": 0.043}, "rms_displacement_by_axis_at_298_K_Å": {"Cr": {"a": 0.097, "b": 0.089, "c": 0.095}, "U": {"a": 0.081, "b": 0.109, "c": 0.101}, "Se": {"a": 0.095, "b": 0.093, "c": 0.098}}}, "ground_state": {"method": "r²SCAN", "program": "dft", "energy_above_hull_meV_per_atom": 0, "magnetic_order": "ferromagnetic"}, "notes_on_the_results": {"notes": ["The zone's boundary is listed only where a wave doubles the cell. The softest mode there has 56% of its kinetic energy on U and 37% on Se, and moves the atoms mostly along c. U moves furthest.", "The forces are those of its calculated ferromagnetic order at 0 K."]}, "run_times": {"this_property": ["r²SCAN single point, 81 runs (spin-polarised): from 3.2 min (20 atoms, 128 k-points) to 89 min (40 atoms, 64 k-points) on 16 vCPUs, summing to 58 h.", "phonopy, phonon spectrum and thermal properties from given force constants (20 atoms): 2 s on 4 vCPUs (Intel Xeon).", "phonopy, phonon density of states from given force constants (20 atoms): 1 s on 4 vCPUs (Intel Xeon).", "phonopy, phonon dispersion from given force constants (20 atoms): 1 s on 4 vCPUs (Intel Xeon).", "Together these used 935 vCPU-hours."]}}